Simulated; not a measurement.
{"material": "amorphous SiO₂/largely crystalline HfO₂ with an oxide layer of 75% Ba and 25% Po", "family": "dipole layers between amorphous silica and largely crystalline hafnia", "design": {"dopant": "Ba", "codopant": "Po", "share": 25}, "added_cations_1e14_per_cm2": {"Ba": 5.44, "Po": 1.81}, "method": "Learned potentials made this structure. NEP89 quenched the two films, and PET-MAD relaxed them, and then, with every mass set to 25 u, melted the middle of the stack at 5000 K, held it at 3200 K for 4.5 ps, cooled it to 1400 K in 9 ps and then to 100 K, and relaxed it. r²SCAN at 500 eV (PAW, Γ point, dipole correction) then relaxed it for up to 12 steps, towards 0.12 eV/Å. Atoms tagged 0 stayed where the potentials put them, and those tagged 2 moved as one body. The undoped stacks' and crystalline oxides' values were calculated beforehand in the DFT code, with the same PAW files. A threshold shift is the vacuum step of a blank, which is the same stack with a layer of HfO₂, less this stack's.", "check_against_measurements": "This method missed its check: for six elements, differences between mean shifts were 0.32 V off, where 0.25 was allowed and predicting no change gives 0.44. That supports a large change's direction, and not its size. The other quantities are unchecked. No measured shift was compared for Ba. No measured shift was compared for Po.", "limits": "There is no silicon channel, gate metal or fixed charge, and the layer was put at the interface by hand. The potentials have no explicit long-range electrostatics. PET-MAD's energies favour large dipoles more than r²SCAN's do, so it probably exaggerates differences between layers. The slab's free faces can set its gap. The melt's height is fixed by an assumed volume for each oxide, which the added thickness mostly repeats.", "note": "This is one small glass. Its step scatters from glass to glass by 0.6 to 1.2 V, depending on the layer, so only the mean of many is a prediction. A state's shares are as the DFT code divides it among the atoms, and another division would give other shares.", "zero_of_the_shifts": "The blank only adds HfO₂ to HfO₂, which should shift nothing, yet its vacuum step lies 0.26 ± 0.05 V from that of the stack with no layer, for an unknown cause. So the zero of these shifts is unsure by about that much, and those from the blank were mostly more negative than the measured ones.", "threshold_shift_of_all_cells_V": {"mean": -1.208, "standard_error": 0.083, "cells": 128, "mean_from_the_stack_with_no_layer": -0.944}, "r2SCAN": {"vacuum_step_hafnia_less_silica_eV": 1.189, "slab_gap_eV": 1.515, "highest_filled_state_shares": {"O": 0.94, "Si": 0.01, "Hf": 0.04, "Ba": 0.01, "Po": 0.0}, "lowest_empty_state_shares": {"O": 0.48, "Si": 0.03, "Hf": 0.01, "Ba": 0.01, "Po": 0.46}, "threshold_shift_V": -2.966, "largest_force_left_eV_per_angstrom": 0.203, "dopants": {"Ba": {"effective_coordination_number": 5.19, "oxygen_bond_angstrom": 2.661, "share_of_its_oxygens_on_Si": 0.52, "share_of_its_oxygens_on_Hf": 0.58}, "Po": {"effective_coordination_number": 3.42, "oxygen_bond_angstrom": 2.066, "share_of_its_oxygens_on_Si": 0.62, "share_of_its_oxygens_on_Hf": 0.62}}, "Si_O_Si_bridges": 38, "oxygens_on_one_Si": 20, "O_O_bonds": 0}, "structure_from_the_learned_potentials": {"cell_angstrom": [10.5, 10.5, 30.0], "elements": "O O Si O Si Si Si O O O O Si O O O O O O O Si O Si O Si O Si Si O O Si O Si O O O O O Si O O Si O Si Si O O Si O O O O Si Si O O O Si O Si O O O O O O O O Si O Si Si O O O O O Hf O O Hf Hf Hf O O Hf O O O O O Hf O O Hf Hf Hf Hf O O O O O Hf O Hf O O O Hf O O O O O O O Hf Hf Hf Hf Hf O Hf Hf O O O O O O Hf O O Hf O O O Hf O O Hf O O O Ba Ba O Po O Ba O O Po O O Ba O O Ba O O Ba", "tags": "101011100100100101101010100100100100001110111010000001001110011101100010112121111111211222211212121111211221211222221111112121111111211112211111111111111111111111", "positions_angstrom": [[3.664, 1.201, 9.906], [4.858, 1.587, 7.611], [3.305, 7.129, 9.971], [4.294, 5.002, 6.689], [9.367, 4.553, 14.077], [2.282, 1.268, 15.099], [5.036, 7.0, 15.725], [9.667, 4.363, 6.093], [8.791, 8.791, 8.237], [1.804, 2.018, 13.714], [9.619, 6.216, 7.757], [8.195, 3.984, 6.714], [3.098, 5.525, 10.236], [8.882, 0.385, 5.142], [7.023, 5.058, 6.358], [10.274, 3.614, 13.109], [2.601, 3.229, 5.877], [4.853, 2.458, 11.89], [9.365, 0.413, 9.705], [2.325, 1.642, 5.978], [10.122, 8.577, 15.208], [7.65, 1.052, 5.988], [4.56, 7.619, 10.873], [9.894, 7.629, 8.493], [6.753, 8.459, 11.957], [5.708, 5.776, 6.946], [1.197, 8.036, 6.217], [8.182, 7.622, 13.907], [0.794, 8.129, 7.815], [0.125, 5.529, 6.663], [3.766, 10.445, 12.252], [8.999, 10.402, 8.242], [2.305, 1.253, 7.581], [0.036, 7.94, 12.594], [0.942, 1.291, 5.235], [7.701, 0.554, 7.54], [5.988, 5.991, 8.533], [3.509, 1.893, 8.488], [0.178, 1.38, 11.712], [9.983, 7.36, 10.079], [2.423, 4.891, 11.645], [0.524, 9.231, 5.365], [6.849, 10.087, 12.229], [4.529, 1.023, 11.319], [3.36, 4.956, 12.895], [8.339, 3.732, 8.311], [9.803, 7.575, 14.055], [3.242, 3.494, 8.497], [4.696, 9.592, 7.054], [5.389, 7.23, 6.284], [7.774, 2.646, 5.935], [4.857, 0.524, 6.353], [4.173, 8.086, 6.962], [6.284, 10.45, 13.679], [3.883, 7.493, 8.455], [3.593, 0.827, 5.369], [9.147, 1.124, 11.188], [5.388, 5.906, 14.478], [0.632, 7.276, 11.267], [1.544, 5.079, 7.323], [6.196, 0.616, 5.454], [1.513, 1.755, 16.347], [7.927, 4.902, 13.406], [0.984, 5.732, 11.6], [0.556, 6.672, 5.596], [1.784, 3.373, 11.42], [3.491, 4.03, 15.82], [10.387, 0.167, 5.722], [2.803, 8.039, 6.101], [2.924, 4.26, 7.092], [0.883, 2.575, 12.566], [10.269, 0.291, 7.332], [5.073, 2.848, 21.538], [8.576, 1.135, 22.051], [6.135, 4.597, 23.034], [2.565, 9.704, 18.556], [1.86, 6.344, 24.011], [5.06, 6.342, 21.647], [8.164, 1.505, 17.908], [3.874, 6.343, 18.853], [4.294, 10.121, 14.113], [7.958, 3.196, 16.931], [10.009, 3.008, 19.257], [8.23, 8.001, 18.285], [9.545, 1.095, 23.789], [3.799, 6.791, 16.726], [0.5, 4.625, 20.943], [6.133, 1.097, 23.042], [8.331, 2.845, 24.136], [3.19, 8.095, 23.973], [7.023, 6.349, 22.416], [3.409, 0.85, 20.231], [1.849, 6.367, 18.503], [1.86, 9.841, 24.015], [4.097, 8.041, 22.169], [7.024, 2.846, 22.417], [1.437, 2.967, 20.329], [8.329, 6.339, 24.131], [5.356, 5.117, 18.436], [3.241, 7.905, 20.282], [5.379, 0.007, 17.85], [2.605, 9.839, 22.144], [9.547, 4.595, 23.776], [4.788, 8.345, 14.82], [6.819, 6.52, 13.157], [3.186, 1.093, 23.962], [0.108, 2.837, 23.073], [3.988, 1.504, 14.96], [7.023, 9.847, 22.419], [8.509, 4.625, 22.085], [3.172, 4.964, 20.307], [8.329, 9.841, 24.142], [0.108, 6.342, 23.075], [0.107, 9.841, 23.084], [6.133, 8.097, 23.043], [0.82, 4.59, 24.849], [4.114, 4.593, 22.107], [4.121, 1.114, 22.118], [4.468, 9.636, 19.26], [9.016, 4.615, 20.102], [6.899, 6.471, 18.394], [6.276, 3.168, 15.97], [9.545, 8.095, 23.785], [1.332, 6.424, 20.44], [3.188, 4.597, 23.961], [10.093, 9.987, 19.191], [2.261, 3.086, 18.656], [2.563, 6.42, 22.211], [2.4, 10.151, 14.853], [5.369, 7.787, 18.929], [1.53, 10.012, 20.241], [5.107, 9.789, 21.398], [0.82, 1.095, 24.858], [8.98, 1.232, 19.89], [8.398, 0.05, 12.118], [6.472, 7.094, 16.452], [7.417, 6.181, 20.384], [1.859, 2.842, 24.009], [0.819, 8.089, 24.856], [0.537, 1.195, 20.72], [9.12, 8.381, 20.014], [7.674, 2.858, 20.443], [0.612, 8.306, 20.806], [2.626, 2.818, 22.11], [1.146, 4.219, 16.814], [1.54, 8.428, 16.706], [8.511, 2.543, 10.924], [6.395, 7.617, 9.974], [9.229, 3.742, 15.478], [6.408, 3.63, 10.147], [10.162, 5.967, 14.368], [9.885, 6.433, 19.694], [4.735, 3.627, 14.413], [8.137, 4.766, 18.116], [1.974, 7.89, 10.526], [7.576, 9.63, 16.514], [7.73, 9.956, 20.441], [5.997, 0.261, 10.972], [10.483, 3.352, 9.402], [6.845, 6.039, 11.146], [8.516, 8.062, 22.033], [4.574, 2.523, 18.139]]}, "structure_after_r2SCAN": {"cell_angstrom": [10.5, 10.5, 30.0], "elements": "O O Si O Si Si Si O O O O Si O O O O O O O Si O Si O Si O Si Si O O Si O Si O O O O O Si O O Si O Si Si O O Si O O O O Si Si O O O Si O Si O O O O O O O O Si O Si Si O O O O O Hf O O Hf Hf Hf O O Hf O O O O O Hf O O Hf Hf Hf Hf O O O O O Hf O Hf O O O Hf O O O O O O O Hf Hf Hf Hf Hf O Hf Hf O O O O O O Hf O O Hf O O O Hf O O Hf O O O Ba Ba O Po O Ba O O Po O O Ba O O Ba O O Ba", "tags": "101011100100100101101010100100100100001110111010000001001110011101100010112121111111211222211212121111211221211222221111112121111111211112211111111111111111111111", "positions_angstrom": [[3.722, 1.19, 9.892], [4.858, 1.587, 7.611], [3.388, 7.216, 9.983], [4.294, 5.002, 6.689], [9.609, 4.797, 14.011], [2.45, 1.319, 14.967], [5.381, 7.149, 15.606], [9.667, 4.363, 6.093], [8.791, 8.791, 8.237], [1.906, 1.886, 13.498], [9.619, 6.216, 7.757], [8.195, 3.984, 6.714], [3.235, 5.627, 10.275], [8.882, 0.385, 5.142], [7.023, 5.058, 6.358], [10.476, 3.792, 13.034], [2.601, 3.229, 5.877], [4.884, 2.466, 11.852], [9.271, 0.385, 9.719], [2.325, 1.642, 5.978], [10.314, 8.863, 15.1], [7.65, 1.052, 5.988], [4.651, 7.771, 10.836], [9.894, 7.629, 8.493], [6.922, 8.569, 11.86], [5.708, 5.776, 6.946], [1.197, 8.036, 6.217], [8.375, 7.813, 13.809], [0.794, 8.129, 7.815], [0.125, 5.529, 6.663], [3.886, 10.385, 12.201], [8.999, 10.402, 8.242], [2.305, 1.253, 7.581], [0.182, 8.193, 12.513], [0.942, 1.291, 5.235], [7.701, 0.554, 7.54], [5.988, 5.991, 8.533], [3.509, 1.893, 8.488], [0.163, 1.659, 11.507], [10.07, 7.325, 10.076], [2.573, 4.999, 11.692], [0.524, 9.231, 5.365], [6.972, 10.2, 12.186], [4.605, 1.022, 11.295], [3.512, 5.028, 12.932], [8.339, 3.732, 8.311], [9.985, 7.818, 13.997], [3.242, 3.494, 8.497], [4.696, 9.592, 7.054], [5.389, 7.23, 6.284], [7.774, 2.646, 5.935], [4.857, 0.524, 6.353], [4.173, 8.086, 6.962], [6.368, 10.608, 13.611], [3.883, 7.493, 8.455], [3.593, 0.827, 5.369], [9.135, 1.249, 11.112], [5.762, 5.849, 14.584], [0.768, 7.436, 11.257], [1.544, 5.079, 7.323], [6.196, 0.616, 5.454], [1.628, 1.92, 16.127], [8.206, 5.154, 13.269], [1.153, 5.92, 11.655], [0.556, 6.672, 5.596], [1.89, 3.529, 11.355], [3.908, 4.115, 15.977], [10.387, 0.167, 5.722], [2.803, 8.039, 6.101], [2.924, 4.26, 7.092], [1.015, 2.661, 12.466], [10.269, 0.291, 7.332], [5.493, 3.242, 21.39], [8.972, 1.552, 21.933], [6.551, 5.0, 22.915], [2.956, 10.05, 18.443], [2.276, 6.746, 23.892], [5.496, 6.742, 21.515], [8.607, 1.838, 17.837], [4.264, 6.747, 18.705], [4.427, 10.068, 14.042], [8.308, 3.51, 16.922], [10.431, 3.416, 19.14], [8.673, 8.411, 18.121], [9.961, 1.497, 23.67], [4.11, 7.185, 16.569], [0.909, 5.03, 20.842], [6.549, 1.499, 22.922], [8.747, 3.247, 24.016], [3.606, 8.498, 23.853], [7.439, 6.752, 22.297], [3.823, 1.21, 20.135], [2.24, 6.695, 18.403], [2.276, 10.243, 23.896], [4.524, 8.438, 22.062], [7.44, 3.248, 22.297], [1.826, 3.348, 20.25], [8.745, 6.742, 24.012], [5.77, 5.557, 18.231], [3.653, 8.266, 20.161], [5.769, 0.458, 17.781], [3.037, 10.225, 22.032], [9.963, 4.998, 23.657], [5.228, 8.217, 14.33], [6.956, 6.734, 13.175], [3.602, 1.495, 23.843], [0.524, 3.239, 22.954], [4.136, 1.552, 14.772], [7.439, 10.249, 22.3], [8.915, 5.04, 21.955], [3.634, 5.336, 20.157], [8.745, 10.243, 24.023], [0.524, 6.745, 22.956], [0.523, 10.243, 22.965], [6.549, 8.499, 22.924], [1.236, 4.992, 24.73], [4.54, 5.005, 22.004], [4.544, 1.502, 22.022], [4.849, 10.028, 19.144], [9.438, 5.031, 19.982], [7.32, 6.901, 18.261], [6.635, 3.228, 15.942], [9.961, 8.498, 23.666], [1.76, 6.816, 20.354], [3.604, 4.999, 23.842], [10.535, 10.358, 19.069], [2.683, 3.349, 18.585], [3.01, 6.788, 22.096], [2.614, 10.172, 14.878], [5.775, 8.195, 18.762], [1.951, 10.412, 20.152], [5.54, 10.178, 21.268], [1.236, 1.498, 24.739], [9.42, 1.609, 19.819], [8.515, 0.18, 12.153], [6.807, 7.455, 16.283], [7.854, 6.632, 20.234], [2.275, 3.244, 23.89], [1.235, 8.492, 24.737], [0.932, 1.584, 20.641], [9.528, 8.759, 19.909], [8.079, 3.266, 20.302], [1.022, 8.693, 20.698], [3.054, 3.215, 21.992], [1.517, 4.398, 16.768], [1.45, 8.768, 16.941], [8.302, 2.582, 10.936], [6.453, 7.638, 9.975], [9.505, 3.997, 15.404], [6.201, 3.665, 10.066], [10.397, 6.218, 14.274], [10.323, 6.837, 19.542], [5.067, 3.639, 14.549], [8.526, 5.154, 17.991], [2.064, 8.026, 10.458], [7.863, 10.1, 16.462], [8.169, 10.358, 20.317], [6.096, 0.316, 10.915], [9.929, 4.311, 10.152], [6.945, 6.106, 11.125], [8.924, 8.462, 21.913], [5.097, 3.016, 18.446]]}, "run_times": ["melt and quench of 2 cells with the learned potential PET-MAD, 64 runs (162 atoms): 1,970 to 12,846 s each on 4 vCPUs (AMD EPYC, Intel Xeon).", "r²SCAN relaxation, 128 runs (162 atoms): 371 to 2,532 s each on 16 vCPUs (AMD EPYC, Intel Xeon).", "HSE06 single point, 4 runs (162 atoms): 584 to 1,464 s each on 16 vCPUs (AMD EPYC, Intel Xeon)."]}